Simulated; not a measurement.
{"formula": "BaPd(PO4)2", "space_group": "C2/m", "property": "self-trapping of a carrier as a small polaron", "of": {"carrier": "hole"}, "method": {"name": "r²SCAN supercell at one k-point, searched from several distortions in PBEsol, with the carrier's self-interaction avoided by taking its energy from an orbital of the distorted, neutral cell and its forces from a run with a twentieth of it, and corrected for the cell's size", "program": "VASP 6.6.1, with our DFT code for the permittivities, and pydefect 0.10.1 for the correction", "known_error": "In 34 cases in oxides and halides, of which only three were free holes, it agreed with measurement on whether a carrier traps itself."}, "notes": ["The remaining notes are on the crystal's structure and ground state.", "In our tests on compounds of Rh, Ir, Pd, Pt or Au with oxygen or a halogen, the gap in r²SCAN was typically 30 to 50% narrower than HSE06's, which may itself be too wide."], "caution": "Some of these results are doubtful; see the notes after them.", "values": {"trapping_energy_eV": null}, "structure": {"cell": {"a": 7.972, "b": 5.216, "c": 7.779, "beta": 95.59}, "sites": [["Ba", "2a", 0, 0, 0], ["Pd", "2c", 0, 0, 0.5], ["P", "4i", 0.3747, 0, 0.6963], ["O", "4i", 0.2471, 0, 0.5371], ["O", "4i", 0.3152, 0, 0.8753], ["O", "8j", 0.0098, 0.2577, 0.3118]], "relaxed_in": "r²SCAN", "starting_structure": "a calculated one from the Open Quantum Materials Database"}, "ground_state": {"method": "r²SCAN", "program": "our DFT code", "energy_above_hull_meV_per_atom": 2, "magnetic_order": "none"}, "notes_on_the_results": {"notes": ["The supercell has 96 atoms, and its images lie 10.6 Å apart. In that cell, at one mean-value k-point, away from Γ, VASP relaxed seven starting distortions with PBEsol, and then with r²SCAN the two lowest that stayed localised. In r²SCAN, at that k-point, the undistorted cell's highest filled orbital is 72% on O and 28% on Pd, counting only what lies within spheres about the atoms. The hole's level is the energy of the highest filled orbital of the distorted, neutral cell.", "The numbers below aren't settled, and the hole may not be trapped at all, since it is spread over many atoms, and bound only by the correction for the cell's size.", "The hole traps itself, and gains 0.21 eV over a free one at the valence-band top. Its level lies 0.56 eV above that edge, and the distortion costs 0.35 eV of that. In this small cell the hole is on the verge of spreading out, so these numbers are for the lowest-energy structure in which it stayed localised. The true polaron may be a little wider, with a slightly different energy, and its level's depth is less certain than usual.", "15% of its orbital is on one Pd, with 30% in all on two O nearby. The Pd's 6 bonds to O, of 1.96 to 1.99 Å, shorten by 0.01 Å.", "These energies already include pydefect's correction for the cell's small size, mostly for the ions' polarisation beyond it. It lowers the hole's energy by 0.21 eV and deepens its level by 0.42 eV, but those parts depend on the supercell, and only the totals belong to the crystal. The correction uses a high-frequency permittivity of 3.6 to 4.5 by axis, and a static permittivity of 7.2 to 12.8 by axis.", "Other starting structures left the hole on and around one O (one with 1 P and 1 Pd neighbours), 0.00 eV higher (too little to tell which is truly lower).", "Hopping barrier: 0.02 eV, too small to resolve, since the hole's energy is about as low at a hop's midpoint as at its ends. The hop that was calculated, between equivalent sites, moves the hole 2.67 Å. Tunnelling is left out. In our tests on holes in halides this method's barriers were on average 0.1 eV below measured ones, and at worst 0.3 below, and their order was no guide to the measured order."]}, "run_times": {"this_property": ["Our DFT code, r²SCAN single point (12 atoms, 64 k-points): 9 s on 4 vCPUs (Intel Xeon).", "Our DFT code, r²SCAN DFPT Γ-point phonons, permittivity and Born charges with their ground state (12 atoms, 96 k-points, further k-points of its own for the field's response): 31 s on 16 vCPUs (Intel Xeon).", "pydefect, finite-size charge corrections, 13 runs: 3 to 11 s each on 4 vCPUs (AMD EPYC), summing to 71 s."]}}